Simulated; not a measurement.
{"formula": "MgGa2Al6", "space_group": "C2/m", "property": "optical response and colour of a metal", "method": {"name": "r²SCAN", "program": "dft", "known_error": "In our tests on 21 metals, its reflectance near 633 nm missed the measured one by 4 percentage points in the median, but by 19 to 28 in copper, TiN and AuAl₂, and in an earlier test by 38 in VN."}, "notes": ["The spectrum is that of independent particles, without local fields or spin–orbit coupling. The free electrons' damping isn't calculated, but taken as 0.1 eV. The transitions between bands are smeared by 0.1 eV, and their lifetimes, which would smooth peaks and dips, are left out.", "A reflectance is a flat surface's at normal incidence, and the colour is that of its mirror reflection in daylight. They and ε are means over polarisations. The film is free-standing and has that mean ε, and the sunlight is AM1.5G. The sphere is far smaller than the wavelength, and a value for a range is a mean over photon energy. The dip is the lowest clear local minimum from 390 to 750 nm, and its place is only rough.", "The lowest plasmon is taken as the first energy at which ε₁ rises through zero with an ε₂ under 2, or under 5 if that zero is sharp. The strongest peak of energy loss can lie far higher. Over 8 eV ε₁ often grazes zero, so the plasmon can be many eV wide, and another zero could have counted. Its energy hasn't been tested against measurement."], "structure": {"cell": {"a": 12.369, "b": 4.033, "c": 6.378, "beta": 109.34}, "sites": [["Mg", "2a", 0, 0, 0], ["Ga", "4i", 0.4422, 0, 0.6685], ["Al", "4i", 0.1123, 0, 0.6587], ["Al", "4i", 0.2263, 0, 0.3347], ["Al", "4i", 0.3277, 0, 0.9992]], "relaxed_in": "r²SCAN", "starting_structure": "a calculated one from the Alexandria database"}, "values": {"unscreened_plasma_energy_of_free_electrons_eV": 9.54, "least_unscreened_plasma_energy_over_polarisations_eV": 9.19, "polarisation_of_plasmon_and_onset": "none, as they are those of the mean ε", "lowest_plasmon_eV": 14.9, "interband_onset_eV": null, "reflectance_percent": {"450 nm": 90, "550 nm": 90, "633 nm": 88, "650 nm": 87}, "permittivity_at_633_nm": {"ε1": -55, "ε2": 31}, "dip_in_reflectance": {"wavelength_nm": 720, "reflectance_percent": 85}, "interband_ε2": {"0.5 eV": 260, "0.75 eV": 117, "1 eV": 62, "1.25 eV": 42, "1.5 eV": 38, "2 eV": 27, "3 eV": 6.8, "5 eV": 1.3}, "plasmonic_quality_−ε1/ε2_at_633_nm": 1.8, "colour_CIELAB": {"L*": 96, "a*": 0, "b*": -1, "C*": 1}, "sunlight_absorbed_by_an_opaque_piece_percent": 10, "daylight_through_a_10_nm_film_percent": 8, "width_of_hyperbolic_range_eV": 0.0, "absorption_of_a_small_sphere_in_water_um2_per_um3": {"400 to 700 nm": 2.8, "700 to 1350 nm": 0.97}, "mean_interband_ε2_from_800_to_2500_nm": 87}, "ground_state": {"method": "r²SCAN", "program": "dft", "energy_above_hull_meV_per_atom": 79, "magnetic_order": "none"}, "notes_on_the_results": {"notes": ["The free electrons' plasma energy is 9.54 eV (10.0 along b, 9.4 nearly perpendicular to the bc plane and 9.2 at 8° from c). With the transitions between bands, the lowest plasmon lies at 14.90 eV, where the mean ε₁ rises through zero and ε₂, with the free electrons' part, is 0.05.", "The mean ε₂ of the transitions between bands is already over 1 at 0.3 eV, the lowest energy that is looked at, so no onset is given. A clear window, in which it stays under 1 just above the plasmon, is looked for only where the plasmon lies under 5 eV.", "At 633 nm, depending on the polarisation, the reflectance runs from 86 to 91%, a contrast of 6 points by the unrounded values.", "The absorption of a small sphere of it in water has no strong, clear peak between 0.5 and 5 eV, but rises to 25 μm² per μm³ by 5 eV. The sphere's plasmon needs ε₁ near −3.5 and a small ε₂."]}, "run_times": {"this_property": ["r²SCAN single point with independent-particle optics (9 atoms, 432 k-points, 75 bands, k·p interpolation between the k-points): 3.0 min on 4 vCPUs (AMD EPYC)."]}}